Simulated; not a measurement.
{"formula": "C18H16F4N2", "space_group": "P-1", "property": "spin–orbit splittings at the band edges", "method": {"name": "r²SCAN with spin–orbit coupling", "program": "dft", "known_error": "In our tests on 11 semiconductors with no atom heavier than tellurium, r²SCAN's split-off energies were typically 5% under the measured ones (in Carrier and Wei, arXiv:cond-mat/0403409), while its gaps are usually too narrow, and its spin splittings have had only one test against measurement (Sakano et al., arXiv:1205.3005)."}, "notes": ["The bands, and so the gap, were made self-consistent with spin–orbit coupling, with no atom moved.", "The crystal has an inversion, which with time reversal keeps every level twofold, so no band's spins are split.", "Coordinates of k are in the reciprocal axes of the conventional cell.", "The remaining notes are on the crystal's structure and ground state.", "In a crystal of molecules, the gap in r²SCAN+rVV10 was typically 35 to 45% narrower than by G₀W₀ in our tests."], "structure": {"cell": {"a": 6.184, "b": 8.67, "c": 14.635, "alpha": 105.69, "beta": 93.15, "gamma": 91.42}, "sites": [["C", "2i", 0.0147, 0.0129, 0.4513], ["C", "2i", 0.0257, 0.8561, 0.3734], ["C", "2i", 0.0286, 0.5562, 0.0491], ["C", "2i", 0.1554, 0.4322, 0.8844], ["C", "2i", 0.1856, 0.3666, 0.6239], ["C", "2i", 0.2576, 0.9877, 0.0994], ["C", "2i", 0.2626, 0.4171, 0.2942], ["C", "2i", 0.2762, 0.298, 0.3415], ["C", "2i", 0.3379, 0.8913, 0.8196], ["C", "2i", 0.3495, 0.1242, 0.0841], ["C", "2i", 0.3719, 0.6007, 0.5937], ["C", "2i", 0.3725, 0.6578, 0.894], ["C", "2i", 0.3757, 0.4756, 0.6373], ["C", "2i", 0.3745, 0.9113, 0.157], ["C", "2i", 0.4219, 0.0288, 0.8019], ["C", "2i", 0.4348, 0.5268, 0.3062], ["C", "2i", 0.4468, 0.808, 0.8767], ["C", "2i", 0.4604, 0.2877, 0.3979], ["H", "2i", 0.0405, 0.4091, 0.5938], ["H", "2i", 0.0676, 0.676, 0.0425], ["H", "2i", 0.065, 0.8841, 0.3073], ["H", "2i", 0.1179, 0.9178, 0.5677], ["H", "2i", 0.1117, 0.3407, 0.8177], ["H", "2i", 0.1572, 0.7851, 0.3926], ["H", "2i", 0.0985, 0.9437, 0.0667], ["H", "2i", 0.122, 0.4225, 0.2473], ["H", "2i", 0.1732, 0.5158, 0.0812], ["H", "2i", 0.1647, 0.0837, 0.4539], ["H", "2i", 0.1424, 0.2117, 0.3331], ["H", "2i", 0.3026, 0.3937, 0.9166], ["H", "2i", 0.3069, 0.8038, 0.1702], ["H", "2i", 0.3325, 0.0866, 0.7553], ["H", "2i", 0.489, 0.609, 0.9371], ["H", "2i", 0.4765, 0.1955, 0.4348], ["N", "2i", 0.1815, 0.2328, 0.6444], ["N", "2i", 0.1933, 0.5825, 0.8613], ["F", "2i", 0.1423, 0.834, 0.7785], ["F", "2i", 0.1933, 0.6117, 0.5392], ["F", "2i", 0.2356, 0.1973, 0.0277], ["F", "2i", 0.422, 0.6386, 0.2582]], "relaxed_in": "r²SCAN+rVV10", "starting_structure": "a measured one from the Crystallography Open Database"}, "values": {"r²SCAN_gap_without_the_coupling_eV": 3.33, "r²SCAN_gap_with_the_coupling_eV": 3.33, "valence_top_at": "zone-boundary point k = (0, 0.5, −0.5)", "conduction_bottom_at": "near k = (0.17, 0.33, −0.33)", "valence_spin_splitting_meV": 0, "valence_spin_splitting_coefficient_α_eV_Å": 0, "conduction_spin_splitting_meV": 0, "conduction_spin_splitting_coefficient_α_eV_Å": 0}, "ground_state": {"method": "r²SCAN+rVV10", "program": "dft", "energy_above_hull_meV_per_atom": 304, "magnetic_order": "none"}, "notes_on_the_results": {"notes": ["Without the coupling, neither edge is a threefold level that lies clear of the other bands, so no split-off energy is given.", "The remaining notes are on the crystal's structure and ground state.", "Its volume ends 6% smaller than in the measured structure from which it began. The calculation leaves out thermal and zero-point expansion."]}, "run_times": {"this_property": ["r²SCAN single point, 2 runs (80 atoms): 16 s (18 k-points) and 38 s (64 k-points) on 16 vCPUs (Intel Xeon).", "r²SCAN single point with band energies, 2 runs (80 atoms, 18 k-points): 42 s (bands at 53 k-points) and 52 s (bands at 80 k-points) on 16 vCPUs (Intel Xeon).", "r²SCAN+SOC single point with band energies (80 atoms, 18 k-points, with a search for the band edges over many further k-points): 89 s on 16 vCPUs (Intel Xeon).", "Together these used 63 vCPU-minutes."]}}